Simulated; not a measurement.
{"formula": "Ra2CmMoO6", "space_group": "I4/mmm", "property": "magnetic ground state among collinear orders", "method": {"name": "r²SCAN+U (U = 2.7 eV on Mo)", "program": "dft", "known_error": "On oxides and halides with a U in our tests, it told rightly whether a magnet has a net moment or is an antiferromagnet in 158 of 184, missed measured ordered moments by 0.3 μB on average, and gave an order to 10 of 11 that really have none."}, "notes": ["The moments are spins alone, and a site's is that within a sphere whose radius is about 0.4 of its atom's shortest bond. That holds only a third to three quarters of a 4d or 5d ion's spin.", "A label such as O1 counts that element's sites, in the structure's order.", "The values with spin–orbit coupling rest on a further run, with no atom moved and the spins started along c. All the others leave it out.", "Nearly all the compounds of Cm and Ra from which the hull is built are copies of like elements' compounds, so a missing competing phase is likelier than usual.", "The gap in r²SCAN+U may be too narrow, but a U on Mo or W can also open a gap in a crystal that is really a metal."], "caution": "Some of these results are doubtful; see the notes after them.", "values": {"magnetic_order": "antiferromagnetic", "kind_of_order_is_decided_in_this_method": true, "net_moment_μB_per_formula_unit": 0.0, "site_moments_μB": {"Cm": [6.29, -6.29], "Mo": [0.52, -0.52], "O1": [0.03, -0.03]}, "with_spin_orbit": {"sizes_of_spin_moments_μB": {"Cm": 6.1, "Mo": 0.52}}, "without_it_on_the_same_k_points": {"sizes_of_spin_moments_μB": {"Cm": 6.29, "Mo": 0.52}}, "list_of_orders": [{"order": "the ground state's order (spins opposed in none of the Cm–Mo pairs at 4.25 Å, all at 4.34 Å and all of the Cm–Cm pairs at 6.07 Å)", "energy_meV_per_magnetic_atom": -14.7}, {"order": "spins opposed in none of the Cm–Mo pairs at 4.25 Å, half at 4.34 Å and half of the Cm–Cm pairs at 6.07 Å", "energy_meV_per_magnetic_atom": -14.3}, {"order": "Cm opposed to Mo (spins opposed in all of the Cm–Mo pairs at 4.25 Å, all at 4.34 Å and none of the Cm–Cm pairs at 6.07 Å)", "energy_meV_per_magnetic_atom": -7.8}, {"order": "parallel spins", "energy_meV_per_magnetic_atom": 0}]}, "structure": {"cell": {"a": 6.132, "c": 8.504}, "sites": [["Ra", "4d", 0, 0.5, 0.25], ["Cm", "2a", 0, 0, 0], ["Mo", "2b", 0, 0, 0.5], ["O", "4e", 0, 0, 0.2748], ["O", "8h", 0.2662, 0.2662, 0]], "relaxed_in": "r²SCAN+U (U = 2.7 eV on Mo)", "starting_structure": "a guess, made by putting other elements into another crystal's structure, with its cell estimated from like compounds, by learned potentials and a fit to DFT's volumes"}, "ground_state": {"method": "r²SCAN+U", "program": "dft", "energy_above_hull_meV_per_atom": 0}, "notes_on_the_results": {"notes": ["By their coarse meshes of k-points, the list's energies can be several meV off.", "The crystal's relaxation began in space group P-1 with 10 atoms in the primitive cell, and ended within 0.03 Å of the higher symmetry of space group I4/mmm.", "Spins are parallel out to 4.25 Å, and opposed in all of the Cm–Mo pairs at 4.34 Å and in all of the Cm–Cm pairs at 6.07 Å. The spins form alternating (010) layers, 3.1 Å apart. The pairs that O bridges at over 140° are Cm–O–Mo at 4.25 Å (180°), all parallel; and Cm–O–Mo at 4.34 Å (180°), all opposed.", "This is the lowest state found from nine collinear starts. The list's distances and energies, per Cm or Mo atom, are from rougher runs with fewer k-points, on the structure relaxed from parallel spins. With the two compared states relaxed and with the full k-points, this state lies 15.5 meV per Cm or Mo atom below parallel spins. The list leaves out further states, from −7.4 up.", "The electrons with a U may settle in several states, and this is the lowest that a search found in this cell."]}}